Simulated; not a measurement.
{"formula": "Ag3PdF7", "space_group": "Cm", "property": "orbital make-up of the electronic states", "method": {"name": "r²SCAN, with Löwdin's projections of the states", "program": "our DFT code", "known_error": "In our tests on 61 crystals, our DFT code and VASP agreed within 0.05 eV on a centre and 1 point on a share nine times in ten, but another choice of orbitals often changes a share by 10 to 60% of itself, and typically moves a centre by 0.1 eV, or by 0.3 for an early metal's d and 0.7 for a metal's p."}, "notes": ["Our DFT code projects the states on free atoms' orbitals, made orthogonal by Löwdin's method, and our own script averages over energy, so counts and shares are approximate.", "A shell's centre is the mean energy of the middle 80% of its filled states, over all its element's atoms, and its marks are the means around their 10% and 90% points. Its count includes its share of the bonds, so a formally empty shell has one too.", "What a shell has below the lowest energy that is counted, as in the 2s bands of N, O and F, is left out, so its count can be short.", "Energies are from the valence-band top, and states are counted down to −12 eV. A shell may have gaps between its marks, so its centre is a mean and needn't be a level. Weight in a distant band can pull a mark far out, and the centre too.", "The shares of the highest filled and the lowest empty state are means over any states that are degenerate with them. Those within 0.3 eV can differ, since a flatter band nearby can outweigh that state.", "The rest of the states lies in shells that aren't named, such as most elements' outer s, or in no orbital, as between the atoms. Most metals' empty p shells aren't projected on, so their neighbours' counts and shares take in part of that weight.", "The remaining notes are on the crystal's structure and ground state.", "r²SCAN puts Cu's and Ag's filled d levels too high, so such a compound's gap is typically 1 to 2 eV too narrow, and can close."], "caution": "The crystal's structure or ground state is in some doubt; see the notes after the results.", "structure": {"cell": {"a": 7.78, "b": 7.771, "c": 5.798, "beta": 118.3}, "sites": [["Ag", "2a", 0, 0, 0], ["Ag", "4b", 0.0012, 0.2366, 0.406], ["Pd", "2a", 0.4944, 0, -0.0852], ["F", "2a", 0.3564, 0, 0.1218], ["F", "2a", 0.6437, 0, 0.7268], ["F", "2a", 0.98, 0, 0.602], ["F", "4b", 0.1586, 0.3161, 0.1444], ["F", "4b", 0.3318, 0.1788, 0.6825]], "relaxed_in": "r²SCAN", "starting_structure": "a calculated one from the Alexandria database"}, "values": {"filled_shells": {"Ag 4d": {"electrons_per_atom": 9.8, "centre_eV": -1.39, "lower_mark_eV": -3.2, "upper_mark_eV": -0.5}, "Pd 4d": {"electrons_per_atom": 7.7, "centre_eV": -4.4, "lower_mark_eV": -7.2, "upper_mark_eV": -1.7}, "F 2p": {"electrons_per_atom": 5.6, "centre_eV": -4.28, "lower_mark_eV": -6.4, "upper_mark_eV": -1.6}}, "shares_within_0.3_eV_of_the_valence_band_top_percent": {"Ag 4d": 65, "F 2p": 28, "Pd 4d": 3, "the rest": 3}, "shares_within_0.3_eV_of_the_conduction_band_bottom_percent": {"Pd 4d": 49, "F 2p": 40, "Ag 4d": 5, "the rest": 6}, "shares_of_the_highest_filled_state_percent": {"Ag 4d": 69, "F 2p": 29, "the rest": 2}, "shares_of_the_lowest_empty_state_percent": {"Pd 4d": 50, "F 2p": 38, "Ag 4d": 5, "the rest": 7}}, "ground_state": {"method": "r²SCAN", "program": "our DFT code", "energy_above_hull_meV_per_atom": 29, "magnetic_order": "none"}, "notes_on_the_results": {"notes": ["The remaining notes are on the crystal's structure and ground state.", "The crystal's relaxation moved far from the starting structure."]}, "run_times": {"this_property": ["Our DFT code, r²SCAN single point with density of states (11 atoms, 6×6×6 k-mesh, 11×11×11 k-mesh for the density of states): 42 s on 16 vCPUs (AMD EPYC)."]}}